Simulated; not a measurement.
{"formula": "BaErFe4O7", "space_group": "C2", "property": "orbital make-up of the electronic states", "method": {"name": "r²SCAN+U (U = 2.5 eV on Fe), with Löwdin's projections of the states", "program": "our DFT code", "known_error": "In our tests on eleven compounds of Cr to Ni, VASP's U, which acts on other orbitals than our DFT code's, gave the d states 1 to 9 points more of the valence edge, in one made the lowest empty state another band's, and moved the d states' centre up by up to 0.4 eV and the anion's p down by up to 0.6 in the five where those were compared, while another choice of orbitals often changes a share by 10 to 60% of itself."}, "notes": ["Our DFT code projects the states on free atoms' orbitals, made orthogonal by Löwdin's method, and our own script averages over energy, so counts and shares are approximate.", "A shell's centre is the mean energy of the middle 80% of its filled states, over all its element's atoms, and its marks are the means around their 10% and 90% points. Its count includes its share of the bonds, so a formally empty shell has one too.", "What a shell has below the lowest energy that is counted, as in the 2s bands of N, O and F, is left out, so its count can be short.", "Energies are from the valence-band top, and states are counted down to −12 eV, or −17 for Ba 5p. A shell may have gaps between its marks, so its centre is a mean and needn't be a level. Weight in a distant band can pull a mark far out, and the centre too.", "The U lowers the filled states of the shell that it acts on and raises the empty ones, so these figures depend on its size.", "The shares of the highest filled and the lowest empty state are means over any states that are degenerate with them. Those within 0.3 eV can differ, since a flatter band nearby can outweigh that state.", "The rest of the states lies in shells that aren't named, such as most elements' outer s, or in no orbital, as between the atoms. Most metals' empty p shells aren't projected on, so their neighbours' counts and shares take in part of that weight.", "The empty d shell of Ba is projected on for the shares, and not for the counts.", "The d shells of Ba and Er are wide enough to take in part of the neighbours' states, so their weight in the filled states can be too high.", "These states are calculated without spin–orbit coupling, which would split Ba 5p.", "The remaining notes are on the crystal's structure and ground state.", "Er is calculated as trivalent, with its 4f electrons held in the core, so their moment and levels are left out. Its PAW file is pslibrary's, regenerated with an added f projector that was set by agreement with VASP.", "In our tests on oxides, the gap in r²SCAN with a U missed measured ones by 0.5 eV on average, and was about as often too wide as too narrow.", "r²SCAN+U can choose the wrong magnetic order, or give one to a crystal that really has none.", "With a U, an order of the d orbitals can distort a crystal far more than it really does."], "caution": "The crystal's structure or ground state is in some doubt; see the notes after the results.", "values": {"filled_shells": {"Ba 5p": {"electrons_per_atom": 5.9, "centre_eV": -12.89, "lower_mark_eV": -13.0, "upper_mark_eV": -12.4}, "Er 5d": {"electrons_per_atom": 1.2, "centre_eV": -4.54, "lower_mark_eV": -6.4, "upper_mark_eV": -2.4}, "Fe 3d": {"electrons_per_atom": 6.1, "centre_eV": -4.67, "lower_mark_eV": -7.2, "upper_mark_eV": -1.1}, "O 2p": {"electrons_per_atom": 5.2, "centre_eV": -4.09, "lower_mark_eV": -6.3, "upper_mark_eV": -2.0}}, "shares_within_0.3_eV_of_the_valence_band_top_percent": {"Fe 3d": 79, "O 2p": 17, "Ba 5d": 1, "Er 5d": 1, "the rest": 3}, "shares_within_0.3_eV_of_the_conduction_band_bottom_percent": {"Fe 3d": 82, "O 2p": 13, "Er 5d": 1, "the rest": 3}, "shares_of_the_highest_filled_state_percent": {"Fe 3d": 77, "O 2p": 19, "the rest": 3}, "shares_of_the_lowest_empty_state_percent": {"Fe 3d": 81, "O 2p": 11, "Er 5d": 2, "Ba 5d": 1, "the rest": 6}}, "structure": {"cell": {"a": 8.521, "b": 9.357, "c": 6.022, "beta": 132.42}, "sites": [["Ba", "2a", 0, 0, 0], ["Er", "2b", 0, 0.7479, 0.5], ["Fe", "4c", 0.0233, 0.354, 0.7465], ["Fe", "4c", 0.2452, 0.6123, 0.2606], ["O", "2a", 0, 0.4788, 0], ["O", "2b", 0, 0.5038, 0.5], ["O", "2b", 0, 0.9839, 0.5], ["O", "4c", 0.2001, 0.2235, 0.4104], ["O", "4c", 0.2004, 0.7703, 0.9988]], "relaxed_in": "r²SCAN+U (U = 2.5 eV on Fe)", "starting_structure": "a calculated one from the Materials Project"}, "ground_state": {"method": "r²SCAN+U", "program": "our DFT code", "energy_above_hull_meV_per_atom": 47, "magnetic_order_without_4f_moments": "antiferromagnetic"}, "notes_on_the_results": {"notes": ["The highest energy at which Ba 5p holds most of the states is −12.71 eV, and the next band begins 5.30 eV above that.", "The remaining notes are on the crystal's structure and ground state.", "The crystal's relaxation began in space group I-4 with 13 atoms in the primitive cell, and didn't keep that symmetry.", "The lowest calculated mixture of competing phases rests on the fitted energy of Fe, with which that metal's compounds are usually off by 0.1 eV for each of its atoms, and seldom by over 0.3. Alloys and other metal-rich compounds of Fe are left out in r²SCAN+U, and one of them might lower the mixture.", "The electrons with a U may settle in several states, and this is the lowest that a search found in this cell."]}, "run_times": {"this_property": ["Our DFT code, r²SCAN+U single point with density of states, 2 runs (26 atoms, 48 k-points, 567-point k-mesh for the density of states, spin-polarised): 2.7 to 3.1 min each on 16 vCPUs (AMD EPYC).", "Of these, the runs added for the analysis of the shells (methods run: r²SCAN+U) used 43 vCPU-minutes.", "Of these, the runs added for the analysis of the band edges (methods run: r²SCAN+U) used 50 vCPU-minutes.", "A calculation may also rest on runs that weren't added for it."]}}